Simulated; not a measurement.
{"formula": "BiSbO4", "space_group": "C2/c", "property": "point defect", "of": {"defect": "Bi vacancy"}, "method": {"name": "r²SCAN supercell at one k-point, searched from several starting structures in PBEsol, corrected for its size, and set against HSE06's band edges", "program": "VASP 6.6.1, with our DFT code for the band edges and the permittivity, and pydefect 0.10.1 for the correction", "known_error": "This sort of defect wasn't checked systematically, but donors' levels deeper than 0.1 eV were 0.4 eV from measured ones on average, and anion vacancies' 0.6 eV; formation energies were 0.5 eV off for Schottky and Frenkel pairs, nearly all in halides, and a like calculation of neutral oxygen vacancies was 0.8 eV off."}, "notes": ["Charges from +3 to −3 were calculated, in a supercell of 60 atoms whose images lie 9.5 Å apart. There, at one mean-value k-point, away from Γ, VASP relaxed 51 defect structures with PBEsol, and then, with r²SCAN, the best at each charge that the defect held. A relaxation stops, often at its first step in the second functional, once it is predicted to gain under 4 meV more in the first or 8 meV in the second, and that gain is counted. One that runs out of steps may have up to 50 meV left. The size correction (after Kumagai and Oba) uses a static permittivity of 15 to 25 by axis.", "At a charge of −1 or above, the vacancy's holes can bond the anions around it in many ways. So further starting structures brought those anions together, or moved one towards the empty site. The most promising new structures, if any, were also relaxed in r²SCAN, and count where it finds them clearly lower. A still lower one isn't ruled out.", "The remaining notes are on the crystal's structure and ground state.", "With spin–orbit coupling a gap in r²SCAN is usually too narrow, so it needn't be nearer the real one than the gap without."], "structure": {"cell": {"a": 12.056, "b": 4.917, "c": 5.507, "beta": 104.96}, "sites": [["Bi", "4e", 0, 0.2379, 0.25], ["Sb", "4c", 0.25, 0.25, 0], ["O", "8f", 0.0963, 0.0921, 0.9614], ["O", "8f", 0.1879, 0.4599, 0.6828]], "relaxed_in": "r²SCAN", "starting_structure": "a measured one from the Crystallography Open Database"}, "values": {"host_band_gap_eV": 4.29, "stable_charges": [3, 2, 1, -1, -3], "further_charges_may_be_stable": true, "transition_levels": [{"charges": "+3/+2", "above_valence_band_eV": 0.5, "below_conduction_band_eV": 3.8}, {"charges": "+2/+1", "above_valence_band_eV": 0.71, "below_conduction_band_eV": 3.58}, {"charges": "+1/-1", "above_valence_band_eV": 1.44, "below_conduction_band_eV": 2.85}, {"charges": "-1/-3", "above_valence_band_eV": 1.66, "below_conduction_band_eV": 2.63}], "formation_energy_with_fermi_level_at_valence_band_top_eV": {"+3": 2.56, "+2": 3.05, "+1": 3.76, "0": 5.25, "-1": 6.65, "-3": 9.98}, "formation_energy_with_fermi_level_in_mid_gap_eV": 3.54, "growth_for_these_energies": {"favours_the_defect": "most", "chemical_potentials_from_elements_at_0_K_eV": {"Bi": -2.36}, "in_equilibrium_with": ["O₂ gas at 1000 K and 1 bar", "solid BiSb₃O₈ from our own calculations"]}, "opposite_growth": {"chemical_potentials_from_elements_at_0_K_eV": {"Bi": 0.0}, "in_equilibrium_with": ["elemental Bi"], "adds_to_formation_energy_eV": 2.36}, "unpaired_electrons": {"+3": 0, "+2": 1, "+1": 0, "-1": 0, "-3": 0}, "capture_of_a_carrier": {"charge_before": 1, "captures": "electron", "zero_phonon_line_eV": 2.81, "relaxation_energy_eV": 2.33, "mean_phonon_energy_meV": null, "huang_rhys_factor": null, "classical_barrier_to_nonradiative_capture_eV": null, "emission_peak_if_radiative_eV": null, "emission_width_at_300_K_eV": null}}, "ground_state": {"method": "r²SCAN", "program": "our DFT code", "energy_above_hull_meV_per_atom": 0, "magnetic_order": "none"}, "notes_on_the_results": {"notes": ["Aligned by the mean electrostatic potential, HSE06's valence-band top lies 0.77 eV below r²SCAN's, and its conduction-band bottom 0.23 eV above r²SCAN's, whose gap is 3.29 eV with the supercell's settings. These values leave out spin–orbit coupling, which narrows the ground state's gap by 0.19 eV. Unless it is said below, a deep level stays put while those edges move, so its depth changes by that edge's shift.", "The level (+1/−1) takes more than one electron at once, but there the charge 0 lies 0.04 eV higher, so near that a negative U isn't shown. The level (−1/−3) takes more than one electron at once (negative U), and there the charge −2 lies 0.18 eV higher with its hole self-trapped (and its self-interaction taken out).", "At a charge of −3, its 4 nearest O (at first 2.15 to 2.31 Å away) move about 0.05 Å inwards. At a charge of −1, one O atom nearby moves 1.0 Å, and then has 1 O at 1.48 Å, while one other O atom moves 0.6 Å. At a charge of +1, one O atom nearby moves 2.2 Å, into the empty site, and then has 2 O at 1.43 to 1.50 Å. At a charge of +2, with one unpaired electron and 74% of the atoms' spin on two O, one O atom nearby moves 1.8 Å, and then has 2 O at 1.36 to 1.39 Å. At a charge of +3, one O atom nearby moves 2.2 Å, into the empty site, and then has 2 O at 1.37 to 1.48 Å, while one other O atom moves 1.5 Å towards the site, and 4 atoms have between them formed 3 O–O bonds of 1.37 to 1.50 Å.", "At a charge of +1 the defect can capture an electron from the conduction-band bottom, which frees 2.81 eV. The atoms then rearrange, by 11.2 amu^½ Å in mass-weighted distance, and give 2.33 eV to phonons, so the emission peaks at 0.47 eV. Of that relaxation, 0.22 eV is the correction for the cell's size, mostly for the ions' polarisation beyond it. The motion and its forces are only those within the cell. An atom moves by 1.5 Å or more, so that distance is too long if a like site lies nearer. By the forces that set off that motion, the phonons' mean energy is 29 meV, and so the Huang–Rhys factor is 80. That makes the band 0.61 eV wide at half its height in the cold, and 0.86 eV at 300 K. The two states' parabolas cross 0.02 eV up, which is the classical barrier to capture without light. Any error in HSE06's gap passes into these energies. This capture is at the level (+1/0), 1.48 eV above the valence-band top and 2.81 eV below the conduction-band bottom. That isn't among the levels above, since the state at a charge of 0 misses being stable by 0.04 eV where it comes nearest. In that state, with one unpaired electron and 89% of the atoms' spin on two O, one O atom nearby moves 1.4 Å, and then has 1 O at 1.34 Å. One pair of parabolas doesn't describe so long a move, so the phonons' energy, the Huang–Rhys factor and the barrier can't be trusted. By these energies so much of what the capture frees goes to phonons that it would hardly give light, so its peak and width are only for information. In our tests in GaN, this method's emission peaks were 0.15 to 0.9 eV too low.", "With the Fermi level at the valence-band top, the formation energy is 8.50 eV at a charge of −2. By these runs that charge is never stable.", "O₂ is taken as no richer than at 1000 K and 1 bar, and all else is at 0 K. With the Fermi level less than 0.97 eV below the conduction-band bottom its energy is below zero, so it would form until it had pushed the Fermi level back.", "The size correction reaches 2.2 eV, so the energy at a charge of −3 is less sure. The level (+3/+2) lies inside r²SCAN's own valence band, and would leave the gap if it moved with that edge to HSE06's. The level (+2/+1) lies inside r²SCAN's own valence band, and would leave the gap if it moved with that edge to HSE06's. By this method, the last hole at a charge of +3 is bound hardly more deeply, if at all, than one that traps itself in the perfect crystal, which gains 0.43 eV with its self-interaction avoided. So it may belong or pass to the host, and that charge may not be stable. The charge +2 is stable by only 0.11 eV, which is within this method's error, so it may not be stable at all. Only the nearest neighbours are listed, so longer bonds may be left out. In such a compound of Bi, HSE06's gap may be too wide as well as too narrow, and the levels' depths err with it. The edges' error also passes into the formation energies of charged states, and of those with a shallow or localised carrier.", "The remaining notes are on the crystal's structure and ground state.", "Without spin–orbit coupling, a wide gap in r²SCAN of an oxide of Bi is typically within about 10% of the measured edge of absorption."]}, "run_times": {"this_property": ["Our DFT code, r²SCAN single point (12 atoms, 60 k-points): 7 s on 4 vCPUs (AMD EPYC).", "Our DFT code, HSE06 single point with band energies (12 atoms, 48 k-points, bands at 1 k-point): 37 s on 16 vCPUs (AMD EPYC).", "Our DFT code, r²SCAN single point with band energies (12 atoms, 120 k-points, bands at 4 k-points): 11 s on 4 vCPUs (AMD EPYC).", "Our DFT code, r²SCAN DFPT Γ-point phonons, permittivity and Born charges with their ground state (12 atoms, 60 k-points, further k-points of its own for the field's response): 15 s on 16 vCPUs (AMD EPYC).", "pydefect, finite-size charge corrections, 62 runs: 2 to 4 s each on 4 vCPUs, summing to 2.2 min.", "Its runs, timed or not, include those on the perfect crystal, and any on an element, but not those behind its hull of competing phases."]}}